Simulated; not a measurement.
{"material": "amorphous SiO₂/largely crystalline HfO₂ with an oxide layer of 75% Gd and 25% Lu", "family": "dipole layers between amorphous silica and largely crystalline hafnia", "design": {"dopant": "Gd", "codopant": "Lu", "share": 25}, "added_cations_1e14_per_cm2": {"Gd": 5.44, "Lu": 1.81}, "method": "Learned potentials made this structure. NEP89 quenched the two films, and PET-MAD relaxed them, and then, with every mass set to 25 u, melted the middle of the stack at 5000 K, held it at 3200 K for 4.5 ps, cooled it to 1400 K in 9 ps and then to 100 K, and relaxed it. r²SCAN in VASP at 420 eV (PAW, Γ point, dipole correction) then relaxed it for up to 12 steps, towards 0.12 eV/Å. Atoms tagged 0 stayed where the potentials put them, and those tagged 2 moved as one body. A threshold shift is the vacuum step of a blank, which is the same stack with a layer of HfO₂, less this stack's. The learned potential is poor for open 4f shells, so it melted Y in place of Gd, and only the DFT relaxation tells the two apart. There Gd is trivalent, with its 4f electrons held in the core, so their levels are left out of the gap. Our DFT code has no PAW file of Eu, Gd or Yb with 4f in the core, so VASP calculated these cells. The undoped ones are our DFT code's.", "check_against_measurements": "This method missed its check: for six elements, differences between mean shifts were 0.32 V off, where 0.25 was allowed and predicting no change gives 0.44. That supports a large change's direction, and not its size. The other quantities are unchecked. Measured with Gd alone, in other stacks: about −0.35 V from a cap of unknown dose, though +0.11 V without the gate's silicon overlayer (Caraveo-Frescas et al., Applied Physics Letters, 2012). No measured shift was compared for Lu.", "limits": "There is no silicon channel, gate metal or fixed charge, and the layer was put at the interface by hand. The potentials have no explicit long-range electrostatics. PET-MAD's energies favour large dipoles more than r²SCAN's do, so it probably exaggerates differences between layers. The slab's free faces can set its gap. The melt's height is fixed by an assumed volume for each oxide, which the added thickness mostly repeats.", "note": "This is one small glass. Its step scatters from glass to glass by 0.6 to 1.2 V, depending on the layer, so only the mean of many is a prediction. A state's shares are of its weight inside VASP's PAW spheres, and another division would give other shares.", "zero_of_the_shifts": "The blank only adds HfO₂ to HfO₂, which should shift nothing, yet its vacuum step lies 0.26 ± 0.05 V from that of the stack with no layer, for an unknown cause. So the zero of these shifts is unsure by about that much, and those from the blank were mostly more negative than the measured ones.", "threshold_shift_of_all_cells_V": {"mean": -0.464, "standard_error": 0.085, "cells": 128, "mean_from_the_stack_with_no_layer": -0.2}, "r2SCAN": {"vacuum_step_hafnia_less_silica_eV": -3.131, "slab_gap_eV": 2.76, "highest_filled_state_shares": {"Si": 0.01, "O": 0.95, "Hf": 0.0, "Gd": 0.04, "Lu": 0.0}, "lowest_empty_state_shares": {"Si": 0.0, "O": 0.14, "Hf": 0.86, "Gd": 0.0, "Lu": 0.0}, "threshold_shift_V": 1.278, "largest_force_left_eV_per_angstrom": 0.361, "dopants": {"Gd": {"effective_coordination_number": 4.47, "oxygen_bond_angstrom": 2.271, "share_of_its_oxygens_on_Si": 0.48, "share_of_its_oxygens_on_Hf": 0.48}, "Lu": {"effective_coordination_number": 5.74, "oxygen_bond_angstrom": 2.205, "share_of_its_oxygens_on_Si": 0.17, "share_of_its_oxygens_on_Hf": 0.75}}, "Si_O_Si_bridges": 42, "oxygens_on_one_Si": 12, "O_O_bonds": 0}, "structure_from_the_learned_potentials": {"cell_angstrom": [10.5, 10.5, 29.0], "elements": "Si Si Si O O O O O Si O O O O O O O O O Si O Si O O O Si O O O O O Si O Si O O Si Si O Si Si Si O O O Si O O O Si O O Si O Si Si O O O O O O O O Si O O O Si Si O Si Si Hf O O Hf Hf O Hf O O O O O O Hf O Hf O Hf Hf O O Hf Hf O O O O Hf O O Hf O O O O Hf Hf Hf O Hf O O O O O Hf O O O O O Hf O Hf Hf O Hf O O O Hf O Hf O O O O O Hf O O O O Gd O O Gd O O O Lu Gd O Lu Gd O O Gd O Gd O O", "tags": "10100011001001011011010010101011010110001111011001101101000110010101100012212221222112122222121212221112112111221111212111212122111122222121112111111111111111111111", "positions_angstrom": [[5.124, 7.522, 11.079], [5.356, 6.507, 5.724], [7.54, 2.425, 9.832], [4.18, 5.397, 5.562], [1.628, 4.806, 5.491], [1.114, 8.47, 7.658], [7.195, 3.97, 10.193], [5.69, 3.875, 12.262], [8.049, 5.33, 5.935], [6.78, 2.412, 8.388], [9.646, 8.064, 16.51], [6.089, 2.103, 5.871], [2.906, 4.525, 7.787], [4.299, 0.884, 18.002], [0.042, 10.028, 5.859], [9.132, 2.185, 9.665], [4.732, 4.862, 14.424], [6.75, 5.894, 5.13], [2.39, 4.218, 9.286], [5.86, 6.1, 11.02], [1.043, 8.726, 6.065], [5.47, 8.206, 9.634], [2.514, 9.02, 5.506], [9.442, 9.755, 8.192], [0.224, 1.986, 9.316], [4.476, 9.098, 7.41], [3.491, 7.475, 11.063], [7.927, 3.803, 6.444], [3.64, 10.394, 14.46], [8.487, 1.21, 6.64], [9.572, 5.585, 11.404], [0.844, 1.028, 10.466], [0.017, 8.71, 8.815], [0.274, 4.718, 12.135], [3.513, 2.834, 5.85], [4.462, 0.726, 13.321], [6.711, 9.171, 13.297], [0.571, 7.324, 5.405], [4.574, 1.642, 6.223], [4.758, 7.742, 8.244], [6.714, 4.808, 11.451], [6.003, 0.142, 13.314], [9.826, 7.175, 11.624], [8.132, 5.244, 12.178], [0.358, 5.767, 5.844], [0.997, 3.386, 9.294], [1.24, 8.356, 9.978], [5.62, 6.753, 7.306], [9.351, 6.058, 8.37], [1.922, 5.655, 9.984], [9.392, 5.241, 9.805], [4.083, 9.208, 5.829], [3.537, 3.392, 10.023], [1.416, 4.142, 13.167], [9.804, 0.37, 7.063], [9.473, 7.528, 9.0], [4.896, 7.964, 5.104], [0.142, 5.61, 7.465], [4.504, 1.344, 7.828], [6.656, 1.438, 10.706], [1.507, 5.044, 14.537], [0.369, 1.413, 7.767], [4.37, 0.25, 5.405], [4.436, 3.796, 13.278], [9.456, 5.36, 5.109], [0.948, 2.67, 13.776], [3.315, 7.041, 8.41], [2.424, 7.184, 9.826], [9.658, 8.265, 12.827], [8.207, 6.273, 7.256], [3.06, 4.377, 6.163], [7.349, 2.369, 6.852], [6.249, 7.369, 18.443], [9.821, 5.165, 23.84], [6.324, 7.972, 23.895], [7.925, 10.039, 19.812], [1.074, 9.123, 23.464], [9.823, 10.415, 23.841], [8.072, 3.872, 23.468], [2.632, 3.337, 16.535], [1.073, 7.653, 22.073], [1.071, 5.128, 21.882], [2.822, 5.165, 23.835], [2.664, 3.733, 19.78], [9.734, 9.068, 19.932], [2.823, 1.289, 22.365], [1.089, 8.898, 18.196], [8.075, 9.122, 23.468], [6.32, 2.722, 23.896], [6.322, 1.286, 22.37], [1.072, 3.873, 23.463], [8.07, 2.401, 22.082], [8.303, 0.816, 18.279], [2.824, 6.539, 22.365], [8.233, 4.98, 19.758], [4.581, 10.378, 21.883], [6.106, 6.6, 16.57], [2.824, 7.975, 23.891], [4.578, 5.129, 21.884], [4.573, 3.873, 23.466], [2.709, 6.261, 20.203], [7.758, 8.844, 18.028], [1.116, 10.252, 19.763], [8.073, 7.652, 22.079], [9.811, 2.0, 16.424], [9.636, 7.302, 14.14], [8.072, 5.126, 21.885], [2.705, 7.61, 18.426], [9.842, 7.692, 18.492], [2.838, 2.334, 18.294], [4.575, 7.653, 22.077], [9.82, 1.287, 22.368], [2.862, 9.002, 19.961], [0.65, 3.722, 18.013], [2.769, 7.1, 16.387], [7.893, 3.43, 18.549], [8.072, 10.376, 21.886], [0.571, 3.503, 15.921], [6.322, 5.163, 23.842], [9.856, 3.764, 20.129], [0.965, 6.374, 18.204], [5.682, 8.262, 12.409], [1.071, 10.378, 21.881], [9.755, 2.295, 18.606], [9.826, 7.974, 23.891], [4.526, 10.138, 19.73], [4.576, 9.123, 23.466], [1.07, 2.402, 22.074], [0.975, 4.943, 19.709], [2.897, 1.03, 20.223], [6.314, 5.9, 20.074], [9.835, 6.314, 20.211], [6.324, 6.536, 22.369], [4.573, 2.403, 22.076], [9.822, 6.538, 22.367], [6.323, 10.413, 23.844], [2.824, 10.415, 23.834], [6.275, 0.996, 20.085], [2.821, 2.725, 23.889], [4.607, 8.76, 18.003], [4.351, 4.907, 19.821], [4.819, 3.576, 18.359], [9.823, 2.724, 23.893], [9.878, 1.054, 20.264], [9.868, 5.144, 15.972], [8.449, 10.322, 16.346], [3.647, 0.659, 11.907], [8.209, 9.064, 12.692], [4.635, 1.602, 9.87], [0.302, 9.398, 12.945], [1.136, 1.189, 18.337], [6.218, 8.864, 20.036], [6.332, 1.999, 18.114], [4.093, 5.296, 16.322], [6.535, 0.755, 16.357], [0.758, 6.796, 15.55], [1.435, 0.652, 12.432], [6.863, 8.792, 14.908], [4.491, 2.268, 13.834], [8.126, 6.615, 15.713], [8.193, 6.333, 18.228], [4.962, 9.852, 16.071], [2.941, 4.031, 12.608], [4.37, 6.265, 18.401]]}, "structure_after_r2SCAN": {"cell_angstrom": [10.5, 10.5, 29.0], "elements": "Si Si Si O O O O O Si O O O O O O O O O Si O Si O O O Si O O O O O Si O Si O O Si Si O Si Si Si O O O Si O O O Si O O Si O Si Si O O O O O O O O Si O O O Si Si O Si Si Hf O O Hf Hf O Hf O O O O O O Hf O Hf O Hf Hf O O Hf Hf O O O O Hf O O Hf O O O O Hf Hf Hf O Hf O O O O O Hf O O O O O Hf O Hf Hf O Hf O O O Hf O Hf O O O O O Hf O O O O Gd O O Gd O O O Lu Gd O Lu Gd O O Gd O Gd O O", "tags": "10100011001001011011010010101011010110001111011001101101000110010101100012212221222112122222121212221112112111221111212111212122111122222121112111111111111111111111", "positions_angstrom": [[4.991, 7.423, 11.013], [5.356, 6.507, 5.724], [7.526, 2.294, 9.841], [4.18, 5.397, 5.562], [1.628, 4.806, 5.491], [1.114, 8.47, 7.658], [6.964, 3.726, 10.397], [5.491, 3.926, 12.534], [8.049, 5.33, 5.935], [6.78, 2.412, 8.388], [8.668, 7.832, 16.424], [6.089, 2.103, 5.871], [2.906, 4.525, 7.787], [3.314, 0.757, 17.973], [0.042, 10.028, 5.859], [9.119, 2.262, 9.636], [4.408, 4.681, 14.731], [6.75, 5.894, 5.13], [2.364, 4.261, 9.29], [5.615, 5.948, 10.976], [1.043, 8.726, 6.065], [5.47, 8.141, 9.642], [2.514, 9.02, 5.506], [9.442, 9.755, 8.192], [0.199, 1.979, 9.31], [4.476, 9.098, 7.41], [3.375, 7.465, 11.037], [7.927, 3.803, 6.444], [3.227, 10.252, 14.109], [8.487, 1.21, 6.64], [9.341, 5.597, 11.386], [0.677, 0.961, 10.472], [0.017, 8.71, 8.815], [0.049, 4.778, 12.151], [3.513, 2.834, 5.85], [4.211, 0.69, 13.217], [6.471, 9.199, 13.109], [0.571, 7.324, 5.405], [4.574, 1.642, 6.223], [4.758, 7.742, 8.244], [6.489, 4.717, 11.529], [5.756, 0.15, 13.197], [9.579, 7.191, 11.58], [7.901, 5.27, 12.18], [0.358, 5.767, 5.844], [1.021, 3.348, 9.334], [1.209, 8.404, 9.989], [5.62, 6.753, 7.306], [9.351, 6.058, 8.37], [1.794, 5.689, 9.918], [9.193, 5.222, 9.793], [4.083, 9.208, 5.829], [3.531, 3.537, 10.101], [1.05, 4.139, 13.26], [9.804, 0.37, 7.063], [9.505, 7.509, 9.012], [4.896, 7.964, 5.104], [0.142, 5.61, 7.465], [4.504, 1.344, 7.828], [6.724, 1.17, 10.622], [1.044, 5.063, 14.64], [0.369, 1.413, 7.767], [4.37, 0.25, 5.405], [4.166, 3.726, 13.449], [9.456, 5.36, 5.109], [0.436, 2.701, 13.799], [3.315, 7.041, 8.41], [2.348, 7.197, 9.773], [9.343, 8.286, 12.76], [8.207, 6.273, 7.256], [3.06, 4.377, 6.163], [7.349, 2.369, 6.852], [5.297, 7.3, 18.34], [8.775, 5.01, 23.674], [5.278, 7.817, 23.729], [6.978, 9.948, 19.673], [0.028, 8.968, 23.298], [8.777, 10.26, 23.675], [7.025, 3.718, 23.303], [1.631, 3.132, 16.516], [0.027, 7.498, 21.908], [0.025, 4.974, 21.716], [1.775, 5.011, 23.669], [1.615, 3.646, 19.622], [8.771, 8.934, 19.857], [1.777, 1.135, 22.199], [0.055, 8.759, 18.081], [7.028, 8.967, 23.302], [5.273, 2.568, 23.73], [5.276, 1.131, 22.205], [0.026, 3.718, 23.297], [7.024, 2.247, 21.916], [7.295, 0.707, 18.12], [1.777, 6.384, 22.199], [7.177, 4.814, 19.58], [3.535, 10.224, 21.717], [5.19, 7.115, 16.347], [1.777, 7.821, 23.725], [3.532, 4.975, 21.718], [3.527, 3.718, 23.3], [1.718, 6.15, 20.031], [6.933, 8.665, 18.047], [0.075, 10.116, 19.618], [7.027, 7.497, 21.913], [8.844, 1.849, 16.252], [9.072, 7.344, 14.052], [7.026, 4.971, 21.719], [1.741, 7.52, 18.312], [8.814, 7.554, 18.397], [1.88, 2.154, 18.266], [3.529, 7.499, 21.911], [8.774, 1.132, 22.202], [1.823, 8.906, 19.825], [-0.481, 3.674, 17.828], [1.888, 7.216, 16.268], [6.821, 3.252, 18.419], [7.026, 10.222, 21.72], [-0.374, 3.314, 15.771], [5.276, 5.008, 23.676], [8.823, 3.635, 19.968], [0.016, 6.247, 18.004], [5.505, 8.171, 12.338], [0.025, 10.224, 21.715], [8.718, 2.19, 18.455], [8.78, 7.82, 23.726], [3.533, 9.998, 19.601], [3.53, 8.968, 23.3], [0.024, 2.247, 21.908], [-0.064, 4.818, 19.514], [1.855, 0.908, 20.101], [5.28, 5.782, 19.943], [8.796, 6.168, 20.033], [5.278, 6.382, 22.203], [3.527, 2.249, 21.91], [8.776, 6.383, 22.201], [5.277, 10.258, 23.678], [1.778, 10.261, 23.668], [5.275, 0.851, 19.94], [1.774, 2.57, 23.723], [3.598, 8.626, 17.971], [3.339, 4.789, 19.647], [3.814, 3.352, 18.334], [8.777, 2.57, 23.727], [8.795, 0.919, 20.112], [9.026, 4.983, 15.608], [7.606, 10.162, 16.191], [3.521, 0.757, 11.758], [7.967, 9.183, 12.526], [4.663, 1.717, 9.866], [0.037, 9.338, 12.962], [0.098, 1.102, 18.244], [5.244, 8.744, 19.885], [5.299, 1.75, 17.919], [2.897, 5.104, 16.125], [5.525, 0.265, 16.329], [-0.114, 6.698, 15.556], [1.297, 0.516, 12.423], [6.501, 8.714, 14.681], [4.212, 2.166, 13.907], [7.225, 6.501, 15.411], [7.137, 6.129, 18.049], [4.192, 9.15, 15.788], [2.636, 3.993, 12.854], [3.409, 6.075, 18.151]]}, "run_times": ["melt and quench of 2 cells with the learned potential PET-MAD, 64 runs (164 atoms): 1,991 to 5,593 s each on 4 vCPUs (AMD EPYC, Intel Xeon).", "r²SCAN relaxation in VASP, 128 runs (164 atoms): 2,190 to 6,919 s each on 16 vCPUs (AMD EPYC, Intel Xeon).", "a step, with no result as it stopped with an error, 8 runs: 3,705 to 4,633 s each on 16 vCPUs (AMD EPYC, Intel Xeon)."]}